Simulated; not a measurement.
{"series": "About 7.5 foreign atoms per nm² between two crystals of Pd3Si-terminated Pd2Si(0001)", "what_changes": "their element", "about": "These values are gathered from the members' own records, and the series may have further members that aren't given here. A pair of members is compared in the methods that have both. The methods disagree on it if two put it in opposite orders, each by more than any stated margin, and it's otherwise too close to tell if one is within that margin. Signs are counted likewise. A percentage is null where the mean size is within the margin. Agreement between methods doesn't show that they're right.", "quantities": [{"quantity": "the specific resistance at 300 K, in fΩ m²", "methods_and_checks": ["Landauer transmission at zero bias between perfect leads, by plane-wave DFT, with every method on one structure. The value is 1/G − (1/G₁ + 1/G₂)/2, where G₁ and G₂ are the ballistic conductances of the two leads alone. A join with foreign atoms is in the lowest form that was found with the conductors' faces free to rearrange, and not as a process would leave it. Leads of one conductor are aligned or twinned, so their clean join has no ordinary grain boundary and little or no resistance, whereas two conductors' has its own. Its values can differ twofold between nearly tied forms, or between repeats. This method missed its lab check. On sharp joins of 27 pairs of elemental metals, the main method differed from the resistances measured in cold, mostly sputtered multilayers by a factor of 1.8 on average, with 16 too high, and several off by over threefold. A magnet counted by a quarter of the sum of its two spins' resistances. Without the 4 pairs that mix most in those samples the mean factor was 1.6. Where two pairs' measurements differ by over 75%, it ordered them rightly 83% of the time. Through a layer of h-BN it was many orders of magnitude under the one measurement, whose transferred sheet may not have been in clean contact. We found no usable measurement for a conducting liner, a residue or a compound's join."], "members": [{"member": "Cl", "note": "It has 7.4 per nm². From the bottom up, the repeat's layers of atoms around the Cl are 9 Pd + 6 Si / 7 Pd + 3 Si / 8 Cl + 2 Pd (over 0.8 Å) / 9 Pd + 6 Si (over 0.8 Å) / 9 Pd + 3 Si, with 1.7, 1.9, 2.5 and 1.6 Å between their mean heights. The plane there that the fewest bonds between the leads' atoms cross has 6% as many as in the lower crystal, counting a bond as fading from 2.62 to 2.93 Å. Other forms, in r²SCAN: 7.81 (0.01 J/m² higher) and 8.19 (0.01 J/m² higher).", "r²SCAN": 8.09, "PBEsol": 7.43, "LAK": 8.47}, {"member": "F", "note": "It has 7.4 per nm². From the bottom up, the repeat's layers of atoms around the F are 9 Pd + 3 Si / 9 Pd + 6 Si (over 1.0 Å) / 8 Pd + 3 Si + 2 F (over 0.9 Å) / 6 Pd + 4 F + 4 Si (over 1.2 Å) / 8 Pd + 4 Si + 2 F (over 0.8 Å) / 9 Pd + 3 Si / 9 Pd + 6 Si, with 1.7, 1.9, 1.7, 1.8, 1.8 and 1.7 Å between their mean heights. The plane there that the fewest bonds between the leads' atoms cross has 51% as many as in the lower crystal, counting a bond as fading from 2.62 to 2.93 Å. In r²SCAN, PBEsol and LAK: a crystal's potential in the slab strays from its bulk's by over 0.15 eV somewhere, so the slab may be too short. Other forms, in r²SCAN: 2.94 (0.14 J/m² higher).", "r²SCAN": 3.01, "PBEsol": 2.96, "LAK": 3.05}, {"member": "O", "note": "It has 7.4 per nm². From the bottom up, the repeat's layers of atoms around the O are 9 Pd + 3 Si / 9 Pd + 6 Si (over 1.1 Å) / 8 Pd + 2 Si + 1 O / 1 O / 13 Pd + 8 Si + 6 O (over 2.6 Å) / 9 Pd + 5 Si / 9 Pd + 3 Si, with 1.8, 1.8, 0.7, 2.0, 2.8 and 1.7 Å between their mean heights. The plane there that the fewest bonds between the leads' atoms cross has 46% as many as in the lower crystal, counting a bond as fading from 2.62 to 2.93 Å. In r²SCAN, PBEsol and LAK: a crystal's potential in the slab strays from its bulk's by over 0.15 eV somewhere, so the slab may be too short. Other forms, in r²SCAN: 3.65 (0.04 J/m² higher) and 3.51 (0.07 J/m² higher).", "r²SCAN": 3.74, "PBEsol": 3.68, "LAK": 3.77}], "agreement": {"margin": 0.02, "all methods": {"on_each_member's_sign": {"agree": 3, "disagree": 0}, "on_each_pair's_order": {"agree": 3, "disagree": 0}}, "PBEsol against r²SCAN": {"on_each_member's_sign": {"agree": 3, "disagree": 0}, "on_each_pair's_order": {"agree": 3, "disagree": 0}, "mean_difference": -0.257, "mean_absolute_difference_as_percent_of_the_mean_size": 5.2, "mean_absolute_difference_in_changes_between_members_as_percent_of_their_mean_size": 12.0}, "LAK against r²SCAN": {"on_each_member's_sign": {"agree": 3, "disagree": 0}, "on_each_pair's_order": {"agree": 3, "disagree": 0}, "mean_difference": 0.15, "mean_absolute_difference_as_percent_of_the_mean_size": 3.0, "mean_absolute_difference_in_changes_between_members_as_percent_of_their_mean_size": 6.9}}}, {"quantity": "the least work of separation that was found, with the foreign atoms free to take either face, in J/m²", "methods_and_checks": ["Plane-wave DFT, at 0 K, with the other methods as single points. A join with foreign atoms is in the lowest form that was found with the conductors' faces free to rearrange, and not as a process would leave it. Leads of one conductor are aligned or twinned, so their clean join has no ordinary grain boundary and little or no resistance, whereas two conductors' has its own. Its values can differ twofold between nearly tied forms, or between repeats. The work of separation is the least that was found for a cut at the join, with the foreign atoms free to take any place on either face, so a fast crack may need more. The leads' atoms only relax after each such move, though that can rebuild a face. None comes from or goes to the bulk on parting, so the faces keep any vacancies of the join. Works of adhesion missed our lab check, on 12 similar pairs, nearly all with Cu. Clean cells at 0 K differed from the measurements, most of which were made hot, by 99% of their size on average (10 too high)."], "members": [{"member": "Cl", "note": "It has 7.4 per nm². From the bottom up, the repeat's layers of atoms around the Cl are 9 Pd + 6 Si / 7 Pd + 3 Si / 8 Cl + 2 Pd (over 0.8 Å) / 9 Pd + 6 Si (over 0.8 Å) / 9 Pd + 3 Si, with 1.7, 1.9, 2.5 and 1.6 Å between their mean heights. The plane there that the fewest bonds between the leads' atoms cross has 6% as many as in the lower crystal, counting a bond as fading from 2.62 to 2.93 Å. On parting, 1 Pd of the leads moved by over 1 Å (up to 1.1), and the work includes whatever that rebuilding gains. A small or negative work, as in RPBE, is unsure, since these methods have no long-range dispersion and only r²SCAN relaxed the gap.", "r²SCAN": 0.57, "PBEsol": 0.62, "RPBE": 0.09}, {"member": "F", "note": "It has 7.4 per nm². From the bottom up, the repeat's layers of atoms around the F are 9 Pd + 3 Si / 9 Pd + 6 Si (over 1.0 Å) / 8 Pd + 3 Si + 2 F (over 0.9 Å) / 6 Pd + 4 F + 4 Si (over 1.2 Å) / 8 Pd + 4 Si + 2 F (over 0.8 Å) / 9 Pd + 3 Si / 9 Pd + 6 Si, with 1.7, 1.9, 1.7, 1.8, 1.8 and 1.7 Å between their mean heights. The plane there that the fewest bonds between the leads' atoms cross has 51% as many as in the lower crystal, counting a bond as fading from 2.62 to 2.93 Å. On parting, 2 Si of the leads moved by over 1 Å (up to 1.8), and the work includes whatever that rebuilding gains.", "r²SCAN": 1.6, "PBEsol": 1.69, "RPBE": 0.78}, {"member": "O", "note": "It has 7.4 per nm². From the bottom up, the repeat's layers of atoms around the O are 9 Pd + 3 Si / 9 Pd + 6 Si (over 1.1 Å) / 8 Pd + 2 Si + 1 O / 1 O / 13 Pd + 8 Si + 6 O (over 2.6 Å) / 9 Pd + 5 Si / 9 Pd + 3 Si, with 1.8, 1.8, 0.7, 2.0, 2.8 and 1.7 Å between their mean heights. The plane there that the fewest bonds between the leads' atoms cross has 46% as many as in the lower crystal, counting a bond as fading from 2.62 to 2.93 Å. On parting, 4 Si + 1 Pd of the leads moved by over 1 Å (up to 1.9), and the work includes whatever that rebuilding gains.", "r²SCAN": 1.99, "PBEsol": 2.1, "RPBE": 1.3}], "agreement": {"margin": 0.05, "all methods": {"on_each_member's_sign": {"agree": 3, "disagree": 0}, "on_each_pair's_order": {"agree": 3, "disagree": 0}}, "PBEsol against r²SCAN": {"on_each_member's_sign": {"agree": 3, "disagree": 0}, "on_each_pair's_order": {"agree": 3, "disagree": 0}, "mean_difference": 0.0833, "mean_absolute_difference_as_percent_of_the_mean_size": 6.0, "mean_absolute_difference_in_changes_between_members_as_percent_of_their_mean_size": 4.2}, "RPBE against r²SCAN": {"on_each_member's_sign": {"agree": 3, "disagree": 0}, "on_each_pair's_order": {"agree": 3, "disagree": 0}, "mean_difference": -0.663, "mean_absolute_difference_as_percent_of_the_mean_size": 47.8, "mean_absolute_difference_in_changes_between_members_as_percent_of_their_mean_size": 23.9}}}]}